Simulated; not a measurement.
{"formula": "Ce2Ni3Si5", "space_group": "Ibam", "property": "altermagnetism and spin splitting", "method": {"name": "r²SCAN", "program": "dft", "known_error": "Its classing of a given order agreed with a second analysis for all 137 antiferromagnets in our tests, so it is as sure as the calculated order and structure."}, "notes": ["The remaining notes are on the crystal's structure and ground state.", "r²SCAN leaves the 4f electron of trivalent Ce at the Fermi level, which can make an insulator a metal. A partly filled 4f shell has several states in r²SCAN, and a calculation can end in one that is up to 0.1 eV per atom above the lowest.", "r²SCAN can give a metal moments that are too large, or that the real one lacks, and can choose the wrong order."], "structure": {"cell": {"a": 9.624, "b": 11.296, "c": 5.747}, "sites": [["Ce", "8j", 0.2374, 0.3701, 0], ["Ni", "4a", 0, 0, 0.25], ["Ni", "8j", 0.1117, 0.6334, 0], ["Si", "4b", 0.5, 0, 0.25], ["Si", "8g", 0, 0.2367, 0.25], ["Si", "8j", 0.1458, 0.1091, 0]], "relaxed_in": "r²SCAN", "starting_structure": "a calculated one from the Materials Project"}, "values": {"is_altermagnet": false, "largest_spin_moment_within_a_sphere_μB": 0.73, "best_other_order_less_best_altermagnet_meV_per_magnetic_atom": -4.8}, "ground_state": {"method": "r²SCAN", "program": "dft", "energy_above_hull_meV_per_atom": 0, "magnetic_order": "antiferromagnetic"}, "notes_on_the_results": {"notes": ["In the calculated order, spins are opposed in all of the Ce–Ce pairs at 3.96 Å and in all at 4.11 Å. The real crystal's pattern can be another.", "It isn't an altermagnet, since a translation takes one spin's atoms to the other's, which makes the two spins' bands the same at every k-point. Of the orders that were searched, the best altermagnet lies 4.8 meV per Ce higher. That compares the best order of each sort on the structure and k-points of the search's rougher runs, and so leaves out what each gains by relaxing."]}}